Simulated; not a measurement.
{"formula": "Sc3Te", "space_group": "P4/mmm", "property": "a calculation that gave no result", "of": {"calculation": "the spins' linear response", "settings": {"transition": "Curie", "functional": "r2SCAN"}}, "method": {"name": "the spins' linear response, for the crystal as relaxed in r²SCAN", "program": "dft"}, "caution": "The crystal's structure or ground state is in some doubt; see the notes after the results.", "structure": {"cell": {"a": 3.794, "c": 6.499}, "sites": [["Sc", "1a", 0, 0, 0], ["Sc", "2h", 0.5, 0.5, 0.2559], ["Te", "1b", 0, 0, 0.5]], "relaxed_in": "r²SCAN", "starting_structure": "a calculated one from the Alexandria database"}, "ground_state": {"method": "r²SCAN", "program": "dft", "energy_above_hull_meV_per_atom": 113, "magnetic_order": "ferrimagnetic", "kind_of_order_is_decided_in_this_method": false}, "notes_on_the_results": {"notes": ["The calculation in r²SCAN gave no ordering temperature. In this calculation the order doesn't hold, since some of its spins turn over or die, so there are no values.", "The remaining notes are on the crystal's structure and ground state.", "Another structure of this formula, one from Alexandria in space group Cmcm, lies 93 meV per atom below the crystal.", "The magnetic order is undecided, since the lowest states are too close to rank with confidence. DFT often gives a metal weak moments that the real one lacks, so this one's may not be real."]}, "run_times": {"this_calculation": ["r²SCAN single point (4 atoms, 150 k-points, spin-polarised, light settings): 17 s on 4 vCPUs (Intel Xeon)."]}}